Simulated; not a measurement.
{"formula": "CsH5P2O6", "space_group": "C2/c", "property": "effective masses", "method": {"name": "r²SCAN without spin–orbit coupling or phonons, as the bare bands' conductivity masses, averaged over each edge's carriers at 300 K", "program": "The DFT code and BoltzTraP2 26.3.1", "known_error": "We have no test on bands as narrow as its holes', whose masses depend strongly on the functional, and whose real carriers often hop as small polarons, while in our tests the electrons' masses of 12 semiconductors were 8% off HSE06's."}, "notes": ["A carrier's mass is the harmonic mean over directions.", "The distance to the next band is the least at one k-point, among the states within 0.1 eV of the edge.", "Values are capped at 50 mₑ. A heavier mass is only rough, and the interpolation's noise can make it far too light.", "Coordinates of k are in the reciprocal axes of the conventional cell.", "The remaining notes are on the crystal's structure and ground state.", "The gap in r²SCAN is typically 20 to 30% too narrow, by our tests."], "values": {"electron_mass_mₑ": 1.2, "electron_masses_by_direction_mₑ": {"along b": 0.9, "at 9° from the normal to the bc plane": 0.92, "at 9° from c": 2.5}, "electron_density_of_states_mass_mₑ": 1.9, "effective_density_of_conduction_states_at_300_K_per_cm3": 6.4e+19, "conduction_bottom_at": "near k = (0, 0.38, 0)", "distance_to_the_next_conduction_band_eV": 0.29, "hole_mass_mₑ": 8.0, "hole_masses_by_direction_mₑ": {"at 3° from c": 3.2, "at 3° from the normal to the bc plane": 18, "along b": "over 50"}, "hole_density_of_states_mass_mₑ": 9.4, "effective_density_of_valence_states_at_300_K_per_cm3": 7.3e+20, "valence_top_at": "Γ", "distance_to_the_next_valence_band_eV": 0.05}, "structure": {"cell": {"a": 10.235, "b": 12.148, "c": 6.894, "beta": 119.06}, "sites": [["Cs", "4e", 0, 0.182, 0.25], ["H", "4e", 0, 0.9011, 0.25], ["H", "8f", 0.1396, 0.3449, 0.8696], ["H", "8f", 0.1879, 0.4325, 0.404], ["P", "8f", 0.2329, 0.4049, 0.0609], ["O", "8f", 0.1129, 0.0984, 0.9245], ["O", "8f", 0.1712, 0.4742, 0.518], ["O", "8f", 0.225, 0.3587, 0.2572]], "relaxed_in": "r²SCAN", "starting_structure": "a calculated one from the Materials Cloud three-dimensional crystals database, as copied in the data set Massive Atomic Diversity"}, "ground_state": {"method": "r²SCAN", "program": "dft", "energy_above_hull_meV_per_atom": 19, "magnetic_order": "none"}, "notes_on_the_results": {"notes": ["The valence band comes within 0.02 eV of its top at a point near k = (0, 0.38, 0) too.", "Holes, whose edge lies at Γ: 3.17 mₑ at 3° from c, 18.2 at 3° from the normal to the bc plane and 220 along b, with a harmonic mean of 7.99. Their band comes within 0.02 eV of that edge at a point near k = (0, 0.38, 0), where the gap counts as direct. Their density-of-states mass, with all bands and valleys, is 9.43 mₑ. At the edge's own wavevector, the next band lies 0.13 eV lower. Among the states within 0.1 eV of the edge, that vertical distance falls to about 0.05 eV."]}, "run_times": {"this_property": ["r²SCAN single point with band energies, 5 runs (28 atoms, 36 k-points): from 13 s (bands at 46 k-points) to 25 s (bands at 320 k-points) on 16 vCPUs (AMD EPYC), summing to 93 s.", "r²SCAN single point with band energies (28 atoms, 36 k-points, bands at 1 k-point): 10 s on 4 vCPUs (AMD EPYC).", "BoltzTraP2, band interpolation and Boltzmann transport (28 atoms, 9 bands, 541 irreducible k-points): 7 s on 4 vCPUs (Intel Xeon).", "Together these used 26 vCPU-minutes."]}}